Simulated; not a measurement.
{"formula": "AgInCr4Te8", "space_group": "F-43m", "property": "magnetocrystalline anisotropy and orbital moments", "method": {"name": "r²SCAN with spin–orbit coupling, by second variation with a local stand-in for r²SCAN's exchange–correlation kernel in the spins' response", "program": "dft", "known_error": "We haven't tested its orbital moments against measurements."}, "notes": ["Orbital moments are means over a site's atoms, within atomic spheres, in second variation, and positive where parallel to the atom's spin.", "The finest k-mesh has 125 points, with 210 empty bands and a smearing of 0.1 eV.", "An element's sites are numbered as they come in the structure.", "The remaining notes are on the crystal's structure and ground state.", "r²SCAN+rVV10 can give a metal moments that are too large, or that the real one lacks, and can choose the wrong order."], "caution": "The crystal's structure or ground state is in some doubt; see the notes after the results.", "structure": {"cell": {"a": 11.571}, "sites": [["Ag", "4a", 0, 0, 0], ["In", "4c", 0.25, 0.25, 0.25], ["Cr", "16e", 0.6287, 0.6287, 0.6287], ["Te", "16e", 0.389, 0.389, 0.389], ["Te", "16e", 0.8628, 0.8628, 0.8628]], "relaxed_in": "r²SCAN+rVV10", "starting_structure": "a calculated one, made by putting other elements into a structure from the Materials Project or the Crystallography Open Database and relaxing it with the learned potential PET-OMat"}, "values": {"anisotropy_constant_MJ_per_m3": null, "spin_magnetisation_T": 0.36, "orbital_moments_μB": {"spins along a": {"Cr": 0.015, "Te1": 0.005, "Te2": 0.01}}}, "ground_state": {"method": "r²SCAN+rVV10", "program": "dft", "energy_above_hull_meV_per_atom": 0, "magnetic_order": "ferromagnetic"}, "notes_on_the_results": {"notes": ["Spin–orbit coupling is added to the collinear state by second variation. In r²SCAN the spin moments within atomic spheres are Ag −0.05, Cr 3.16, Te1 −0.10, Te2 −0.18 μB.", "The crystal and its order are cubic, so to second order in the coupling no direction is favoured. The fourth-order constant that is left isn't calculated. In a metal it is usually some hundredths of a MJ/m³, but can be much more where an atom has a large orbital moment.", "The remaining notes are on the crystal's structure and ground state.", "The ground state's bands, in r²SCAN+rVV10, touch or overlap only slightly, and that functional can close a real gap."]}, "run_times": {"this_property": ["r²SCAN single point with force-theorem magnetic anisotropy (14 atoms, 5×5×5 k-mesh, spin-polarised): 49 s on 16 vCPUs (AMD EPYC)."]}}